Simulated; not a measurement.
{"formula": "YAuSnS3", "space_group": "Pnma", "property": "Mössbauer parameters", "of": {"nucleus": "119Sn"}, "method": {"name": "r²SCAN", "program": "dft", "known_error": "In our tests its isomer shifts missed 27 measured ones by 0.12 mm/s on average, and its splittings were typically a quarter off, and too large for tin(II)."}, "notes": ["The parameters are for atoms at rest. Velocities are for the γ ray of 23.87 keV. The splitting has the sign of eQVzz, for the excited level's tabulated quadrupole moment Q of −132 mb (Stone, IAEA, INDC(NDS)-0833, 2021).", "The isomer shift is against CaSnO₃ or SnO₂, from the density at the nucleus by a straight line that is fitted to the measured shifts of 27 sites. How well it ranks similar crystals hasn't been tested.", "Spin–orbit coupling is left out, which can move the gradients at and beside Au and Sn. In our tests it moved some heavy elements' by next to nothing, and Bi's in Bi₂Se₃ by over half."], "values": {"sites": {"Sn": {"isomer_shift_mm_per_s": 3.31, "quadrupole_splitting_mm_per_s": 0.8, "Vzz_1e21_V_per_m2": -8.71, "asymmetry": 0.8, "Vzz_axis": "at 65° to its shortest bond (to S)"}}}, "structure": {"cell": {"a": 9.997, "b": 4.004, "c": 14.444}, "sites": [["Y", "4c", 0.1718, 0.25, 0.0367], ["Au", "4c", 0.1976, 0.25, 0.3521], ["Sn", "4c", 0.0167, 0.25, 0.7068], ["S", "4c", 0.1522, 0.25, 0.5086], ["S", "4c", 0.3033, 0.25, 0.2096], ["S", "4c", 0.4935, 0.25, 0.6088]], "relaxed_in": "r²SCAN", "starting_structure": "a calculated one from the Open Quantum Materials Database"}, "ground_state": {"method": "r²SCAN", "program": "dft", "energy_above_hull_meV_per_atom": 26, "magnetic_order": "none"}, "notes_on_the_results": {"notes": ["By Löwdin's projections, Sn's valence shell holds 1.81 s and 1.77 p electrons, of which the p orbital along the axis of Vzz holds 0.70 electrons, and the two across it 0.54 each on average. These counts move charge from anions to cations, so they compare only between sites with like neighbours, and to about 0.03 electron. In our tests an imbalance of under 0.2 electron followed the gradient poorly. In a few test crystals an s electron was worth about +3.6 mm/s of shift, and a p electron −0.4.", "The remaining notes are on the crystal's structure and ground state.", "At its size, the gap in r²SCAN is typically 20 to 40% too narrow, by our tests, and can be under half the real one."]}, "run_times": {"this_property": ["r²SCAN single point with electric field gradients (24 atoms, 72 k-points): 11 s on 16 vCPUs (AMD EPYC).", "r²SCAN single point (24 atoms, 72 k-points): 15 s on 16 vCPUs (AMD EPYC).", "Together these used 6.9 vCPU-minutes."]}}